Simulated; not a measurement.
{"formula": "WMoFeB2", "space_group": "Imm2", "property": "surface energy and work function", "of": {"face": "(0 1 1)", "terminations": ["half a plane of Fe, with MoB at 1.18 Å beneath it as cut", "half a plane of Fe, with WB at 1.17 Å beneath it as cut"]}, "method": {"name": "r²SCAN on a slab", "program": "dft", "known_error": "In our r²SCAN tests on four faces of Fe and Ni, work functions were 0.25 to 1.0 eV too low, and Fe's mean surface energy matched measurement; other magnets' are untested."}, "notes": ["The slab was started in the crystal's magnetic order, and no other was tried at the face.", "The surface stress is rough: in our test on one face of a metal, it went from 0.8 to 1.9 N/m with the mesh and the thickness.", "The moments are sizes, for each element's outermost atoms, however deep those lie. Each is within a sphere whose radius is about 0.4 of its atom's shortest bond, so a change in that bond at the face changes the value by that alone.", "The cut leaves half of one plane on each side, and a face that ends in a whole plane can have very different values.", "The slab's two sides differ, so its energy and stress are their means, and any pair of numbers is in the order of the terminations.", "The slab is bare and stoichiometric. A learned potential (PET-OMat) chose its cut and starting positions, from which r²SCAN relaxed it, with its middle held. A reconstruction may have been missed, and no other thickness was tried.", "The values leave out spin–orbit coupling.", "The remaining notes are on the crystal's structure and ground state.", "r²SCAN puts the magnetic metals Cr, Fe and Co too low in energy beside many of their compounds, so one that has been made can seem unstable, most of all where that element is among its competing phases.", "r²SCAN can give a metal moments that are too large, or that the real one lacks, and can choose the wrong order."], "caution": "The crystal's structure or ground state is in some doubt; see the notes after the results.", "values": {"mean_surface_energy_J_per_m2": 3.53, "work_function_eV": [4.03, 4.16], "mean_tensile_surface_stress_averaged_over_directions_N_per_m": 3.2, "outer_atoms_move_out_from_slab_middle_A": [{"Fe": -0.05}, {"Fe": -0.03}], "moment_within_spheres_of_topmost_atoms_μB": [{"Fe": 2.79}, {"Fe": 2.76}], "their_moment_within_spheres_in_the_crystal_μB": [{"Fe": 1.72}, {"Fe": 1.72}]}, "structure": {"cell": {"a": 3.12, "b": 4.643, "c": 7.141}, "sites": [["W", "2a", 0, 0, 0], ["Mo", "2a", 0, 0, 0.4066], ["Fe", "2b", 0, 0.5, 0.204], ["B", "4d", 0, 0.3035, 0.7036]], "relaxed_in": "r²SCAN", "starting_structure": "a calculated one from the Open Quantum Materials Database", "slab": {"atoms": 40, "thickness_A": 15.6, "surface_cell": {"a": 4.53, "b": 6.24, "gamma": 69.8}}}, "ground_state": {"method": "r²SCAN", "program": "dft", "energy_above_hull_meV_per_atom": 26, "magnetic_order": "antiferromagnetic"}, "notes_on_the_results": {"notes": ["The cut breaks 15.1 Fe–B (2.10 Å), 15.1 Mo–Fe (2.64 to 2.74 Å), 15.1 W–Fe (2.63 to 2.74 Å), 15.1 W–Mo (2.89 Å), 7.5 Mo–B (2.55 Å) and 7.5 W–B (2.55 Å) bonds per nm², for the two new faces together.", "Another cut of this face gives 3.45 J/m², as the mean of its two sides.", "The remaining notes are on the crystal's structure and ground state.", "In its magnetic order, a distortion strains the crystal by up to 0.3% and shifts atoms by up to 0.01 Å, which is averaged out in the structure that is given."]}, "run_times": {"this_property": ["The learned potential PET-OMat, first guess at the structure, which DFT may not use (10 atoms): 9 s on 4 vCPUs (Intel Xeon).", "The learned potential PET-OMat, screening and relaxations of candidate slabs, 3 runs (at most 96 atoms): from 45 s (1 face) to 2.9 min (12 faces) on 16 vCPUs (AMD EPYC), summing to 4.6 min.", "r²SCAN relaxation in a fixed cell, 5 runs (spin-polarised, cell with vacuum): from 78 s (20 atoms, 144 k-points, 6 steps) to 5.3 min (40 atoms, 48 k-points, 6 steps) on 16 vCPUs (Intel Xeon), summing to 12 min.", "r²SCAN single point, 9 runs (spin-polarised): from 65 s (30 atoms, 108 k-points, cell with vacuum) to 8.3 min (40 atoms, 108 k-points, cell with vacuum) on 16 vCPUs (Intel Xeon), summing to 28 min.", "Together these used 12 vCPU-hours.", "These runs were for 5 cuts of its faces together."]}}